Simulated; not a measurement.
{"material": "amorphous Al₅₆Lu₃₃Ti₁₁ oxide", "nominal_atomic_percent": {"Al": 21.92, "Lu": 12.92, "O": 60.86, "Ti": 4.31}, "how_its_cells_were_made": "The learned potential PET-MAD-S 1.6 cooled 6 melts of about 100 atoms (starting temperature 3300 to 4200 K) at 72 to 93 K/ps, with its pressure corrected to DFT's, to 45% of their starting temperature, and then to 300 K in a few ps. VASP, in r²SCAN+rVV10 without spin, then relaxed each glass's atoms and volume at 0 K. Springs kept the hot anions from pairing. So fast a quench leaves more disorder than a real glass has, and the composition may really crystallise or unmix.", "cells": 6, "density": {"method": "The volume that VASP's r²SCAN+rVV10 gave after the learned potential's quench.", "known_error": "It was 4% from the measured density (root mean square) in 45 oxide glasses and dense films.", "g_per_cm3": 5.58}, "thermal_conductivity": {"method": "Calculated by the harmonic theory of Allen and Feldman, in r²SCAN+rVV10 without spin, by our plane-wave PAW DFT code. That relaxed each cell's atoms again at its volume, to 0.003 eV/Å, and found its force constants by perturbation theory, at 500 eV and Γ. They were interpolated to 4×4×4 wavevectors, with the long-ranged forces of the Born charges. A mode's diffusivity sums its couplings to the others by the heat flux, and we gave that sum's delta function a Gaussian's standard deviation of 1.3 meV, which is four spacings of the lower half of the modes. The modes have Bose–Einstein statistics, and the structure is frozen at every temperature. Anharmonicity, the long free paths of sound waves, any electrons' heat and a film's interfaces are left out.", "known_error": "It usually reads low, and it failed its check on films. For about 55 bulk oxide glasses at room temperature, it gave a median 0.8 of the measured value, and 0.65 to 1.1 for eight in ten. About a quarter of those were measured as diffusivities, which we multiplied by our own heat capacities. For 19 oxide and nitride films the median was 0.8 too, but that range was 0.5 to 1.6, and it predicted the changes between one laboratory's films no better than assuming none. In–Zn and In–Ga–Zn oxides read 0.45 to 0.75, and no oxide of Hf or Zr could be checked. Other temperatures are nearly unchecked, and the cold values can be much lower still, as Si₃N₄'s was at 100 K.", "numerical_tests": "In tests on three to fourteen oxide cells each, other k-points, a higher cutoff or HSE06 moved the value at 300 K by under 2%. Twice the atoms moved Al₂O₃'s by 2%, and SiO₂'s by −1 ± 8%. VASP's force constants, with our own sum, agreed within 3% in two cells.", "at_300_k_w_per_m_k": 0.88, "its_standard_error_over_the_cells": 0.02, "by_cell_at_300_k_w_per_m_k": {"1": 0.921, "2": 0.839, "3": 0.837, "4": 0.868, "5": 0.853, "6": 0.963}, "thermal_diffusivity_at_300_k_mm2_per_s": 0.361, "by_temperature_w_per_m_k": {"100 K": 0.367, "150 K": 0.549, "200 K": 0.693, "250 K": 0.801, "300 K": 0.88, "400 K": 0.983, "500 K": 1.04, "600 K": 1.08}}, "minimum_thermal_conductivity": {"method": "Cahill and Pohl's formula, for comparison, with the speeds of sound from Voigt's averages of VASP's r²SCAN+rVV10 elastic constants. For those a learned potential proposed how the ions follow a strain.", "known_error": "For about 75 oxides and nitrides, the value at 300 K was a median 1.0 times the measured one, and 0.7 to 1.6 for eight in ten. Such cells' Young's moduli average about a fifth under the measured ones, so the speeds are probably a tenth low.", "longitudinal_and_transverse_speeds_km_per_s": [5.6, 2.98], "at_300_k_w_per_m_k": 1.1, "at_high_temperature_w_per_m_k": 1.2}, "thermodynamics": {"method": "Our harmonic sums over the same r²SCAN+rVV10 modes of our DFT code, at constant volume.", "known_error": "They weren't checked against measurements. They leave out anharmonicity, expansion, the glass transition and the configurational entropy.", "heat_capacity_j_per_g_k": {"100 K": 0.16, "150 K": 0.252, "200 K": 0.329, "250 K": 0.39, "300 K": 0.436, "400 K": 0.498, "500 K": 0.535, "600 K": 0.558}, "vibrational_entropy_at_300_k_j_per_k_and_mole_of_atoms": 17.2, "zero_point_energy_mev_per_atom": 78.4}, "vibrations": {"method": "Our sums over the same harmonic r²SCAN+rVV10 modes and Allen–Feldman diffusivities of our DFT code, with the cells pooled. A participation ratio is 1 where all atoms share a mode's energy equally.", "known_error": "They weren't checked against measurements. In four cells of various glasses, VASP's wavenumbers agreed within about 5 cm⁻¹ (root mean square). So small a cell describes the lowest band poorly, and overstates a localised mode's participation ratio.", "columns": ["per cent of the modes", "their mean diffusivity in mm²/s", "per cent of the conductivity at 300 K", "their mean participation ratio at Γ", "per cent of the infrared intensity at Γ, by the Born charges of every cell"], "by_wavenumber_per_cm": {"0 to 100": [7.5, 0.534, 15.7, 0.14, 0.7], "100 to 200": [14.0, 0.353, 18.6, 0.3, 3.9], "200 to 300": [14.8, 0.38, 19.5, 0.43, 7.8], "300 to 400": [14.5, 0.38, 17.3, 0.44, 12.6], "400 to 500": [12.9, 0.338, 11.8, 0.39, 15.9], "500 to 600": [11.0, 0.306, 7.7, 0.33, 18.6], "600 to 700": [9.3, 0.267, 4.6, 0.3, 15.5], "700 to 800": [8.3, 0.244, 3.0, 0.24, 15.0], "800 to 900": [6.1, 0.23, 1.7, 0.16, 7.2], "900 to 1000": [1.6, 0.13, 0.2, 0.05, 2.4], "1000 to 1100": [0.1, 0.051, 0.0, 0.02, 0.3]}}, "dielectric_response": {"method": "Perturbation theory in r²SCAN+rVV10 by our DFT code, on a shifted 2×2×2 mesh, with the ions' part from the harmonic modes at Γ. One soft mode can dominate that part in a cell, so these are medians over every cell.", "known_error": "These weren't themselves checked against measurements. In 356 oxide cells both constants were a median 2% above those of a method in VASP, whose static constant erred by about 25% against measured oxides. That one was 1.6 to 1.8 times too high for five of nine films with much La or Zr, and only 0.4 to 0.6 of the four highest measured constants, those of Nb₂O₅, SrTa₂O₆, LaLuO₃ and a bismuth borate.", "electronic_dielectric_constant": 3.44, "static_dielectric_constant": 12.3, "mean_born_charges_e": {"Al": 2.81, "Lu": 3.57, "O": -2.08, "Ti": 4.27}}, "run_times": ["r²SCAN+rVV10 relaxation, perturbation theory with a field and Allen–Feldman sums in our DFT code, 6 runs (97 to 102 atoms): 451 to 588 s each on 16 vCPUs (AMD EPYC)."]}